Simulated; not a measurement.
{"formula": "RbLaTiSe4", "space_group": "P2_1/m", "property": "electric field gradients and quadrupole couplings", "method": {"name": "r²SCAN+rVV10", "program": "dft", "known_error": "In our tests on 74 crystals, 83 quadrupole couplings of various elements lay typically 10% from the measured ones, and within 25% four times in five, though small ones can be far off."}, "notes": ["The gradients are for atoms at rest. Vzz is the tensor's principal value of largest size. A coupling is the size of eQVzz/h, for the isotope's tabulated quadrupole moment Q (Stone, IAEA, INDC(NDS)-0833, 2021). A site's number counts its element's sites in the structure's order.", "The remaining notes are on the crystal's structure and ground state.", "The gap in r²SCAN+rVV10 is typically 20 to 30% too narrow, by our tests."], "structure": {"cell": {"a": 7.034, "b": 6.963, "c": 9.319, "beta": 108.56}, "sites": [["Rb", "2e", 0.2294, 0.25, 0.4358], ["La", "2e", 0.2722, 0.25, 0.9497], ["Ti", "2e", 0.7144, 0.25, 0.8165], ["Se", "2e", 0.9149, 0.25, 0.0726], ["Se", "2e", 0.9182, 0.25, 0.6587], ["Se", "4f", 0.4839, 0.5096, 0.778]], "relaxed_in": "r²SCAN+rVV10", "starting_structure": "a calculated one from the Alexandria database"}, "values": {"sites": {"Rb": {"Vzz_1e21_V_per_m2": 1.7, "asymmetry": 0.51, "isotope": "87Rb", "quadrupole_coupling_size_MHz": 5.5, "highest_NQR_line_MHz": 2.87}, "La": {"Vzz_1e21_V_per_m2": 9.01, "asymmetry": 0.57, "Vzz_axis": "along b", "isotope": "139La", "quadrupole_coupling_size_MHz": 44.9, "highest_NQR_line_MHz": 9.28}, "Ti": {"Vzz_1e21_V_per_m2": -2.84, "asymmetry": 0.48, "isotope": "49Ti", "quadrupole_coupling_size_MHz": 17.0, "highest_NQR_line_MHz": 3.55}, "Se1": {"Vzz_1e21_V_per_m2": -5.68, "asymmetry": 0.72}, "Se2": {"Vzz_1e21_V_per_m2": 4.16, "asymmetry": 0.74}, "Se3": {"Vzz_1e21_V_per_m2": -3.48, "asymmetry": 0.42}}}, "ground_state": {"method": "r²SCAN+rVV10", "program": "dft", "energy_above_hull_meV_per_atom": 12, "magnetic_order": "none"}, "run_times": {"this_property": ["r²SCAN+rVV10 single point with electric field gradients (14 atoms, 96 k-points): 15 s on 16 vCPUs (Intel Xeon)."]}}